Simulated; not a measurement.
{"series": "HF splitting across the bonds of amorphous GeSe₂", "what_changes": "the bond", "about": "These values are gathered from the members' own records, and the series may have further members that aren't given here. A pair of members is compared in the methods that have both. The methods disagree on it if two put it in opposite orders, each by more than any stated margin, and it's otherwise too close to tell if one is within that margin. Signs are counted likewise. A percentage is null where the mean size is within the margin. Agreement between methods doesn't show that they're right.", "quantities": [{"quantity": "the lowest top over the free gas, in eV", "methods_and_checks": ["Plane-wave PAW DFT in VASP 6.6.1, at Γ, in periodic amorphous cells with no surface, which a learned potential quenched or annealed and DFT relaxed. The learned potential PET-MAD searched the bonds, and r²SCAN+rVV10 repeated a few. The other methods are single points at its structures. A molecule H–Y splits across a bond M–X, to give M–Y and X–H. It reacts, with no second one to help it, and energies have no zero-point term. A top is a path's highest saddle, and its barrier counts from the lowest minimum found before it, inside the film. A lowest value is among the few bonds that DFT repeated, and a typical one is a mean over about three near the potential's median. Energies over the free gas include the strain of making room in a cell of fixed volume, which a surface would spare, and which can outweigh the bonds' own energies in a dense film or for a large molecule. At a metal, Y usually ends among several cations, of which M is only one and needn't be the nearest, so a film's different bonds can give much the same products. In a silicate X may have no second Si, so that the reaction there cuts no bridge between two Si. These reactions missed our thin check against measurements: the lowest energies of reaction were about 1.1 eV (530%) too low, the measured ones lay between our lowest and typical ones, and one of three orders was wrong. In small molecules all four functionals put such tops about 0.2 eV (15%) under CCSD(T)'s, so their agreement doesn't bound the error. A typical value is also unsure by about 0.2 eV (11 to 27%), from the choice of bonds. In films with a metal, a harder search moved values by up to 0.4 eV (about half their size), and a large molecule's typical ones by far more."], "members": [{"member": "Ge–Se", "r²SCAN+rVV10": 0.35, "r²SCAN": 0.49, "rev-vdW-DF2": 0.33, "PBE0-D3(BJ)": 0.43}, {"member": "Se–Se", "r²SCAN+rVV10": 0.87, "r²SCAN": 1.01, "rev-vdW-DF2": 0.81, "PBE0-D3(BJ)": 1.11}], "agreement": {"margin": 0.1, "all methods": {"on_each_member's_sign": {"agree": 2, "disagree": 0}, "on_each_pair's_order": {"agree": 1, "disagree": 0}}, "r²SCAN against r²SCAN+rVV10": {"on_each_member's_sign": {"agree": 2, "disagree": 0}, "on_each_pair's_order": {"agree": 1, "disagree": 0}, "mean_difference": 0.14, "mean_absolute_difference_as_percent_of_the_mean_size": 23.0, "mean_absolute_difference_in_changes_between_members_as_percent_of_their_mean_size": 0.0}, "rev-vdW-DF2 against r²SCAN+rVV10": {"on_each_member's_sign": {"agree": 2, "disagree": 0}, "on_each_pair's_order": {"agree": 1, "disagree": 0}, "mean_difference": -0.04, "mean_absolute_difference_as_percent_of_the_mean_size": 6.6, "mean_absolute_difference_in_changes_between_members_as_percent_of_their_mean_size": 7.7}, "PBE0-D3(BJ) against r²SCAN+rVV10": {"on_each_member's_sign": {"agree": 2, "disagree": 0}, "on_each_pair's_order": {"agree": 1, "disagree": 0}, "mean_difference": 0.16, "mean_absolute_difference_as_percent_of_the_mean_size": 26.2, "mean_absolute_difference_in_changes_between_members_as_percent_of_their_mean_size": 30.8}}}, {"quantity": "the barrier at the bond with the lowest top, in eV", "methods_and_checks": ["Plane-wave PAW DFT in VASP 6.6.1, at Γ, in periodic amorphous cells with no surface, which a learned potential quenched or annealed and DFT relaxed. The learned potential PET-MAD searched the bonds, and r²SCAN+rVV10 repeated a few. The other methods are single points at its structures. A molecule H–Y splits across a bond M–X, to give M–Y and X–H. It reacts, with no second one to help it, and energies have no zero-point term. A top is a path's highest saddle, and its barrier counts from the lowest minimum found before it, inside the film. A lowest value is among the few bonds that DFT repeated, and a typical one is a mean over about three near the potential's median. Energies over the free gas include the strain of making room in a cell of fixed volume, which a surface would spare, and which can outweigh the bonds' own energies in a dense film or for a large molecule. At a metal, Y usually ends among several cations, of which M is only one and needn't be the nearest, so a film's different bonds can give much the same products. In a silicate X may have no second Si, so that the reaction there cuts no bridge between two Si. These reactions missed our thin check against measurements: the lowest energies of reaction were about 1.1 eV (530%) too low, the measured ones lay between our lowest and typical ones, and one of three orders was wrong. In small molecules all four functionals put such tops about 0.2 eV (15%) under CCSD(T)'s, so their agreement doesn't bound the error. A typical value is also unsure by about 0.2 eV (11 to 27%), from the choice of bonds. In films with a metal, a harder search moved values by up to 0.4 eV (about half their size), and a large molecule's typical ones by far more."], "members": [{"member": "Ge–Se", "r²SCAN+rVV10": 0.5, "r²SCAN": 0.5, "rev-vdW-DF2": 0.41, "PBE0-D3(BJ)": 0.5}, {"member": "Se–Se", "note": "A rearrangement of the film's own is taken out of it. ", "r²SCAN+rVV10": 1.25, "r²SCAN": 1.27, "rev-vdW-DF2": 1.15, "PBE0-D3(BJ)": 1.41}], "agreement": {"margin": 0.1, "all methods": {"on_each_member's_sign": {"agree": 2, "disagree": 0}, "on_each_pair's_order": {"agree": 1, "disagree": 0}}, "r²SCAN against r²SCAN+rVV10": {"on_each_member's_sign": {"agree": 2, "disagree": 0}, "on_each_pair's_order": {"agree": 1, "disagree": 0}, "mean_difference": 0.01, "mean_absolute_difference_as_percent_of_the_mean_size": 1.1, "mean_absolute_difference_in_changes_between_members_as_percent_of_their_mean_size": 2.7}, "rev-vdW-DF2 against r²SCAN+rVV10": {"on_each_member's_sign": {"agree": 2, "disagree": 0}, "on_each_pair's_order": {"agree": 1, "disagree": 0}, "mean_difference": -0.095, "mean_absolute_difference_as_percent_of_the_mean_size": 10.9, "mean_absolute_difference_in_changes_between_members_as_percent_of_their_mean_size": 1.3}, "PBE0-D3(BJ) against r²SCAN+rVV10": {"on_each_member's_sign": {"agree": 2, "disagree": 0}, "on_each_pair's_order": {"agree": 1, "disagree": 0}, "mean_difference": 0.08, "mean_absolute_difference_as_percent_of_the_mean_size": 9.1, "mean_absolute_difference_in_changes_between_members_as_percent_of_their_mean_size": 21.3}}}, {"quantity": "the lowest energy of reaction, in eV", "methods_and_checks": ["Plane-wave PAW DFT in VASP 6.6.1, at Γ, in periodic amorphous cells with no surface, which a learned potential quenched or annealed and DFT relaxed. The learned potential PET-MAD searched the bonds, and r²SCAN+rVV10 repeated a few. The other methods are single points at its structures. A molecule H–Y splits across a bond M–X, to give M–Y and X–H. It reacts, with no second one to help it, and energies have no zero-point term. A top is a path's highest saddle, and its barrier counts from the lowest minimum found before it, inside the film. A lowest value is among the few bonds that DFT repeated, and a typical one is a mean over about three near the potential's median. Energies over the free gas include the strain of making room in a cell of fixed volume, which a surface would spare, and which can outweigh the bonds' own energies in a dense film or for a large molecule. At a metal, Y usually ends among several cations, of which M is only one and needn't be the nearest, so a film's different bonds can give much the same products. In a silicate X may have no second Si, so that the reaction there cuts no bridge between two Si. These reactions missed our thin check against measurements: the lowest energies of reaction were about 1.1 eV (530%) too low, the measured ones lay between our lowest and typical ones, and one of three orders was wrong. In small molecules all four functionals put such tops about 0.2 eV (15%) under CCSD(T)'s, so their agreement doesn't bound the error. A typical value is also unsure by about 0.2 eV (11 to 27%), from the choice of bonds. In films with a metal, a harder search moved values by up to 0.4 eV (about half their size), and a large molecule's typical ones by far more."], "members": [{"member": "Ge–Se", "r²SCAN+rVV10": -0.3, "r²SCAN": -0.19, "rev-vdW-DF2": -0.22, "PBE0-D3(BJ)": -0.1}, {"member": "Se–Se", "r²SCAN+rVV10": 0.74, "r²SCAN": 0.89, "rev-vdW-DF2": 0.71, "PBE0-D3(BJ)": 0.93}], "agreement": {"margin": 0.1, "all methods": {"on_each_member's_sign": {"agree": 1, "disagree": 0, "too_close_to_tell": 1}, "on_each_pair's_order": {"agree": 1, "disagree": 0}}, "r²SCAN against r²SCAN+rVV10": {"on_each_member's_sign": {"agree": 2, "disagree": 0}, "on_each_pair's_order": {"agree": 1, "disagree": 0}, "mean_difference": 0.13, "mean_absolute_difference_as_percent_of_the_mean_size": 25.0, "mean_absolute_difference_in_changes_between_members_as_percent_of_their_mean_size": 3.8}, "rev-vdW-DF2 against r²SCAN+rVV10": {"on_each_member's_sign": {"agree": 2, "disagree": 0}, "on_each_pair's_order": {"agree": 1, "disagree": 0}, "mean_difference": 0.025, "mean_absolute_difference_as_percent_of_the_mean_size": 10.6, "mean_absolute_difference_in_changes_between_members_as_percent_of_their_mean_size": 10.6}, "PBE0-D3(BJ) against r²SCAN+rVV10": {"on_each_member's_sign": {"agree": 1, "disagree": 0, "too_close_to_tell": 1}, "on_each_pair's_order": {"agree": 1, "disagree": 0}, "mean_difference": 0.195, "mean_absolute_difference_as_percent_of_the_mean_size": 37.5, "mean_absolute_difference_in_changes_between_members_as_percent_of_their_mean_size": 1.0}}}, {"quantity": "a typical top over the free gas, in eV", "methods_and_checks": ["Plane-wave PAW DFT in VASP 6.6.1, at Γ, in periodic amorphous cells with no surface, which a learned potential quenched or annealed and DFT relaxed. The learned potential PET-MAD searched the bonds, and r²SCAN+rVV10 repeated a few. The other methods are single points at its structures. A molecule H–Y splits across a bond M–X, to give M–Y and X–H. It reacts, with no second one to help it, and energies have no zero-point term. A top is a path's highest saddle, and its barrier counts from the lowest minimum found before it, inside the film. A lowest value is among the few bonds that DFT repeated, and a typical one is a mean over about three near the potential's median. Energies over the free gas include the strain of making room in a cell of fixed volume, which a surface would spare, and which can outweigh the bonds' own energies in a dense film or for a large molecule. At a metal, Y usually ends among several cations, of which M is only one and needn't be the nearest, so a film's different bonds can give much the same products. In a silicate X may have no second Si, so that the reaction there cuts no bridge between two Si. These reactions missed our thin check against measurements: the lowest energies of reaction were about 1.1 eV (530%) too low, the measured ones lay between our lowest and typical ones, and one of three orders was wrong. In small molecules all four functionals put such tops about 0.2 eV (15%) under CCSD(T)'s, so their agreement doesn't bound the error. A typical value is also unsure by about 0.2 eV (11 to 27%), from the choice of bonds. In films with a metal, a harder search moved values by up to 0.4 eV (about half their size), and a large molecule's typical ones by far more."], "members": [{"member": "Ge–Se", "note": "It's over 3 bonds. A doubt at one of them: With the gas taken from the path's start, the film relaxes to a form 0.29 eV over its first, so energies over the bare film may be too high by as much, and the barrier off by as much. The path's stretches weren't all joined by saddles' own descents, so it may have a further hump.", "r²SCAN+rVV10": 0.94, "r²SCAN": 1.09, "rev-vdW-DF2": 0.92, "PBE0-D3(BJ)": 1.17}, {"member": "Se–Se", "note": "It's over 2 bonds. The potential found a path of this reaction's own at only 6 of 30 random bonds. M and X stay bonded at 2 of them. A doubt at one of them: The path's stretches weren't all joined by saddles' own descents, so it may have a further hump.", "r²SCAN+rVV10": 1.85, "r²SCAN": 1.98, "rev-vdW-DF2": 1.63, "PBE0-D3(BJ)": 2.15}], "agreement": {"margin": 0.1, "all methods": {"on_each_member's_sign": {"agree": 2, "disagree": 0}, "on_each_pair's_order": {"agree": 1, "disagree": 0}}, "r²SCAN against r²SCAN+rVV10": {"on_each_member's_sign": {"agree": 2, "disagree": 0}, "on_each_pair's_order": {"agree": 1, "disagree": 0}, "mean_difference": 0.14, "mean_absolute_difference_as_percent_of_the_mean_size": 10.0, "mean_absolute_difference_in_changes_between_members_as_percent_of_their_mean_size": 2.2}, "rev-vdW-DF2 against r²SCAN+rVV10": {"on_each_member's_sign": {"agree": 2, "disagree": 0}, "on_each_pair's_order": {"agree": 1, "disagree": 0}, "mean_difference": -0.12, "mean_absolute_difference_as_percent_of_the_mean_size": 8.6, "mean_absolute_difference_in_changes_between_members_as_percent_of_their_mean_size": 22.0}, "PBE0-D3(BJ) against r²SCAN+rVV10": {"on_each_member's_sign": {"agree": 2, "disagree": 0}, "on_each_pair's_order": {"agree": 1, "disagree": 0}, "mean_difference": 0.265, "mean_absolute_difference_as_percent_of_the_mean_size": 19.0, "mean_absolute_difference_in_changes_between_members_as_percent_of_their_mean_size": 7.7}}}, {"quantity": "a typical barrier, in eV", "methods_and_checks": ["Plane-wave PAW DFT in VASP 6.6.1, at Γ, in periodic amorphous cells with no surface, which a learned potential quenched or annealed and DFT relaxed. The learned potential PET-MAD searched the bonds, and r²SCAN+rVV10 repeated a few. The other methods are single points at its structures. A molecule H–Y splits across a bond M–X, to give M–Y and X–H. It reacts, with no second one to help it, and energies have no zero-point term. A top is a path's highest saddle, and its barrier counts from the lowest minimum found before it, inside the film. A lowest value is among the few bonds that DFT repeated, and a typical one is a mean over about three near the potential's median. Energies over the free gas include the strain of making room in a cell of fixed volume, which a surface would spare, and which can outweigh the bonds' own energies in a dense film or for a large molecule. At a metal, Y usually ends among several cations, of which M is only one and needn't be the nearest, so a film's different bonds can give much the same products. In a silicate X may have no second Si, so that the reaction there cuts no bridge between two Si. These reactions missed our thin check against measurements: the lowest energies of reaction were about 1.1 eV (530%) too low, the measured ones lay between our lowest and typical ones, and one of three orders was wrong. In small molecules all four functionals put such tops about 0.2 eV (15%) under CCSD(T)'s, so their agreement doesn't bound the error. A typical value is also unsure by about 0.2 eV (11 to 27%), from the choice of bonds. In films with a metal, a harder search moved values by up to 0.4 eV (about half their size), and a large molecule's typical ones by far more."], "members": [{"member": "Ge–Se", "note": "It's over 3 bonds. A doubt at one of them: With the gas taken from the path's start, the film relaxes to a form 0.29 eV over its first, so energies over the bare film may be too high by as much, and the barrier off by as much. The path's stretches weren't all joined by saddles' own descents, so it may have a further hump.", "r²SCAN+rVV10": 1.32, "r²SCAN": 1.33, "rev-vdW-DF2": 1.24, "PBE0-D3(BJ)": 1.45}, {"member": "Se–Se", "note": "It's over 2 bonds. The potential found a path of this reaction's own at only 6 of 30 random bonds. M and X stay bonded at 2 of them. A doubt at one of them: The path's stretches weren't all joined by saddles' own descents, so it may have a further hump.", "r²SCAN+rVV10": 2.25, "r²SCAN": 2.26, "rev-vdW-DF2": 2.0, "PBE0-D3(BJ)": 2.47}], "agreement": {"margin": 0.1, "all methods": {"on_each_member's_sign": {"agree": 2, "disagree": 0}, "on_each_pair's_order": {"agree": 1, "disagree": 0}}, "r²SCAN against r²SCAN+rVV10": {"on_each_member's_sign": {"agree": 2, "disagree": 0}, "on_each_pair's_order": {"agree": 1, "disagree": 0}, "mean_difference": 0.01, "mean_absolute_difference_as_percent_of_the_mean_size": 0.6, "mean_absolute_difference_in_changes_between_members_as_percent_of_their_mean_size": 0.0}, "rev-vdW-DF2 against r²SCAN+rVV10": {"on_each_member's_sign": {"agree": 2, "disagree": 0}, "on_each_pair's_order": {"agree": 1, "disagree": 0}, "mean_difference": -0.165, "mean_absolute_difference_as_percent_of_the_mean_size": 9.2, "mean_absolute_difference_in_changes_between_members_as_percent_of_their_mean_size": 18.3}, "PBE0-D3(BJ) against r²SCAN+rVV10": {"on_each_member's_sign": {"agree": 2, "disagree": 0}, "on_each_pair's_order": {"agree": 1, "disagree": 0}, "mean_difference": 0.175, "mean_absolute_difference_as_percent_of_the_mean_size": 9.8, "mean_absolute_difference_in_changes_between_members_as_percent_of_their_mean_size": 9.7}}}, {"quantity": "a typical energy of reaction, in eV", "methods_and_checks": ["Plane-wave PAW DFT in VASP 6.6.1, at Γ, in periodic amorphous cells with no surface, which a learned potential quenched or annealed and DFT relaxed. The learned potential PET-MAD searched the bonds, and r²SCAN+rVV10 repeated a few. The other methods are single points at its structures. A molecule H–Y splits across a bond M–X, to give M–Y and X–H. It reacts, with no second one to help it, and energies have no zero-point term. A top is a path's highest saddle, and its barrier counts from the lowest minimum found before it, inside the film. A lowest value is among the few bonds that DFT repeated, and a typical one is a mean over about three near the potential's median. Energies over the free gas include the strain of making room in a cell of fixed volume, which a surface would spare, and which can outweigh the bonds' own energies in a dense film or for a large molecule. At a metal, Y usually ends among several cations, of which M is only one and needn't be the nearest, so a film's different bonds can give much the same products. In a silicate X may have no second Si, so that the reaction there cuts no bridge between two Si. These reactions missed our thin check against measurements: the lowest energies of reaction were about 1.1 eV (530%) too low, the measured ones lay between our lowest and typical ones, and one of three orders was wrong. In small molecules all four functionals put such tops about 0.2 eV (15%) under CCSD(T)'s, so their agreement doesn't bound the error. A typical value is also unsure by about 0.2 eV (11 to 27%), from the choice of bonds. In films with a metal, a harder search moved values by up to 0.4 eV (about half their size), and a large molecule's typical ones by far more."], "members": [{"member": "Ge–Se", "note": "It's over 3 bonds. A doubt at one of them: With the gas taken from the path's start, the film relaxes to a form 0.29 eV over its first, so energies over the bare film may be too high by as much, and the barrier off by as much.", "r²SCAN+rVV10": 0.27, "r²SCAN": 0.41, "rev-vdW-DF2": 0.32, "PBE0-D3(BJ)": 0.41}, {"member": "Se–Se", "note": "It's over 2 bonds. The potential found a path of this reaction's own at only 6 of 30 random bonds. M and X stay bonded at 2 of them.", "r²SCAN": 1.53, "rev-vdW-DF2": 1.23, "PBE0-D3(BJ)": 1.65}]}]}